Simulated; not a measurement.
{"material": "Pm-3m NbO(100) on Pm-3n V₃Sn(100)", "family": "joints between two conductors", "design": {"substrate": "V3Sn", "film": "NbO", "fit": 1}, "method": "One abrupt interface between two stoichiometric slabs in vacuum, at 0 K, with the film strained to the substrate. Indices are on the axes of each space group's standard setting. Each crystal was relaxed beforehand in r²SCAN+rVV10 in VASP. The learned potential PET-MAD ranked its faces and endings, and with D3 chose the arrangement, and but for magnetic metals and some other magnets set the film's thinning and inner displacements and each slab's far face, which DFT holds as they are. r²SCAN+rVV10 in our DFT code (PAW, 480 eV, dipole correction) relaxed up to 6 Å on each side of the interface, and the same atoms of each slab alone, for up to three pairs of endings. The values are those of the pair with the highest work of separation less the cost of its two cuts, which is the potential's less what the bare slabs gain in DFT.", "check_against_measurements": {"summary": "The works were compared with published values for 30 pairs. The 6 pairs of solid elements, whose values rest on estimated surface energies, were 0.27 J/m² off (root mean square), but the 24 of a metal on a carbide, nitride or boride, mostly measured as liquid drops and then raised by 28% (the median by which the solid metals' calculated surface energies exceed their liquids' measured surface tensions), were 1.3 J/m² too high on average, and their differences hardly beat predicting none (1.15 against 1.26 J/m²). The work functions of 41 faces, nearly all of elements, were 0.31 eV off, and 0.11 eV too low on average. Works between other compounds, and the distance, are unchecked. About a fifth of the library was added after this comparison: most of its magnets, ordered alloys and semimetals, every crystal of over 24 atoms, and those with Pr, Nd or a noble gas.", "properties": {"work of separation": {"bar": "missed, with an error in a change of 1.18 J/m², against a bar of 0.45 and 1.44 for predicting no change", "least_change_taken_as_resolved": "1.45 J/m²"}, "contact potential": {"bar": "missed, with an error in a change of 0.41 eV, against a bar of 0.30 and 0.82 for predicting no change", "least_change_taken_as_resolved": "0.45 eV"}}}, "warnings": ["Nothing tests how far the two crystals would react in time, or whether this interface could be grown. Other faces, endings or oxygen contents can give very different values."], "substrate": {"formula": "V3Sn", "space_group": "Pm-3n", "lattice_lengths_A": [4.928, 4.928, 4.928], "face": "(100)", "cells_in_the_ending": 1, "outer_planes_before_relaxing": "V, V₂Sn at 1.2 Å, V at 2.5 Å", "on_the_relaxed_bare_face": "each element's outermost atom lies at a depth of 0.0 Å for V and 0.8 Å for Sn", "bare_work_function_eV": 3.71}, "film": {"formula": "NbO", "space_group": "Pm-3m", "lattice_lengths_A": [4.208, 4.208, 4.208], "face": "(100)", "cells_in_the_ending": 1, "outer_planes_before_relaxing": "Nb₂O, NbO₂ at 2.1 Å", "on_the_relaxed_bare_face": "each element's outermost atom lies at a depth of 0.0 Å for O and 0.2 Å for Nb", "note": "The lattice lengths are the unstrained crystal's, and the bare levels the strained film's.", "bare_work_function_eV": 3.25}, "fit": "5 cells of NbO(100) on 4 of V₃Sn(100), with [02-1] along [010], in 97.1 Å² and 170 atoms; the film is strained by +4.7% and +4.7% in the plane and −2.1% along its normal", "values": {"work_of_separation_J_per_m2": 4.21, "shortest_distance_across_A": 1.98, "contact_potential_eV": -0.46}, "standard_errors": {}, "definitions": {"work_of_separation_J_per_m2": "The energy to part the interface into two relaxed slabs, with the film still strained.", "shortest_distance_across_A": "The shortest distance between an atom of the substrate and one of the film.", "contact_potential_eV": "The film's work function less the substrate's, on the bare faces that join."}, "search": ["the learned potential PET-MAD, with D3's dispersion, relaxed 32 placings of 4 pairs of endings, and has a work of separation of 4.41 J/m² for this one", "V₃Sn ends, before relaxing and in one cell of its face, in V, V₂Sn at 1.2 Å, V at 2.5 Å", "NbO ends, before relaxing and in one cell of its face, in Nb₂O, NbO₂ at 2.1 Å"], "other_endings": ["in the same DFT with V₃Sn ending in V₂Sn, V at 1.2 Å, V₂Sn at 2.5 Å, which ranks 0.80 J/m² behind: contact potential −1.28 eV and work of separation 3.51 J/m², with a bare work function of 4.52 eV for V₃Sn and O–V nearest across (its joined cell's furthest atom, of Nb, moved 0.55 Å)"], "bonding": "shortest distance across 1.98 Å (O–V, the film's atom first); contacts within 1.17 times their covalent radii and 0.7 Å of both atoms' shortest: O–V 4.1 per nm² at 1.98–2.11 Å, Nb–V 21.6 per nm² at 2.56–3.30 Å, Nb–Sn 10.3 per nm² at 2.84–3.27 Å", "structure": {"cell_A": [[9.855, 0.0, 0.0], [0.0, 9.855, 0.0], [0.0, 0.0, 36.0]], "symbols": "V V Sn V V V Sn V V V Sn V V V Sn V V V Sn V V V Sn V V V Sn V V V Sn V V V Sn V V V Sn V V V Sn V V V Sn V V V Sn V V V Sn V V V Sn V V V Sn V V V Sn V V V Sn V V V Sn V V V Sn V Nb O O Nb Nb O Nb O O Nb Nb O Nb O O Nb Nb O Nb O O Nb Nb O Nb O O Nb Nb O Nb O O Nb Nb O Nb O O Nb Nb O Nb O O Nb Nb O Nb O O Nb Nb O Nb O O Nb Nb O Nb O O Nb Nb O Nb O O Nb Nb O Nb O O Nb Nb O Nb O O Nb Nb O Nb O O Nb Nb O", "substrate_atoms": 80, "positions_from_the_learned_potential_A": [[0.95, 9.84, 6.75], [3.97, 9.84, 6.75], [2.46, 2.45, 6.53], [9.85, 2.45, 7.87], [2.46, 1.25, 9.11], [2.46, 3.66, 9.1], [9.85, 9.84, 9.23], [9.85, 2.45, 10.34], [1.23, 0.0, 11.61], [3.7, 0.0, 11.61], [2.46, 2.46, 11.61], [9.84, 2.39, 12.85], [2.46, 1.27, 14.14], [2.45, 3.65, 14.14], [0.01, 9.81, 14.22], [0.08, 2.46, 15.25], [1.16, 9.64, 17.08], [3.58, 0.07, 16.2], [2.47, 2.46, 16.92], [9.58, 3.34, 17.5], [0.95, 4.91, 6.75], [3.97, 4.91, 6.75], [2.46, 7.37, 6.53], [9.85, 7.38, 7.87], [2.46, 6.18, 9.11], [2.46, 8.58, 9.1], [9.85, 4.91, 9.23], [9.85, 7.38, 10.34], [1.23, 4.93, 11.61], [3.7, 4.93, 11.61], [2.46, 7.39, 11.61], [0.0, 7.42, 12.86], [2.43, 6.11, 13.96], [2.48, 8.66, 13.96], [9.83, 4.91, 13.94], [9.8, 7.31, 15.34], [1.35, 4.85, 16.2], [3.77, 5.14, 17.08], [2.47, 7.39, 16.3], [0.36, 6.37, 17.73], [5.88, 9.84, 6.75], [8.9, 9.84, 6.75], [7.39, 2.45, 6.53], [4.92, 2.45, 7.87], [7.39, 1.25, 9.11], [7.39, 3.66, 9.1], [4.92, 9.84, 9.23], [4.93, 2.45, 10.34], [6.16, 0.0, 11.61], [8.62, 0.0, 11.61], [7.39, 2.46, 11.61], [4.94, 2.53, 12.85], [7.42, 1.18, 13.95], [7.35, 3.75, 13.95], [4.94, 0.01, 13.94], [4.86, 2.45, 15.24], [6.23, 9.81, 16.25], [8.72, 0.12, 16.82], [7.4, 2.46, 16.3], [5.2, 1.59, 17.5], [5.88, 4.91, 6.75], [8.9, 4.91, 6.75], [7.39, 7.37, 6.53], [4.92, 7.38, 7.87], [7.39, 6.18, 9.11], [7.39, 8.58, 9.1], [4.92, 4.91, 9.23], [4.93, 7.38, 10.34], [6.16, 4.93, 11.61], [8.62, 4.93, 11.61], [7.39, 7.39, 11.61], [4.92, 7.36, 12.86], [7.38, 6.19, 14.12], [7.39, 8.58, 14.12], [4.9, 4.97, 14.22], [4.99, 7.46, 15.35], [6.07, 4.81, 16.81], [8.55, 4.97, 16.25], [7.4, 7.39, 16.74], [4.58, 8.42, 17.73], [0.51, 6.43, 29.33], [9.38, 8.36, 29.47], [2.45, 7.37, 29.46], [2.45, 7.4, 27.48], [9.4, 8.33, 27.48], [1.48, 9.35, 27.37], [0.5, 6.41, 25.3], [9.36, 8.38, 25.34], [2.48, 7.38, 25.34], [2.48, 7.41, 23.27], [9.42, 8.28, 23.28], [1.48, 9.36, 23.28], [0.5, 6.41, 21.23], [9.42, 8.4, 21.2], [2.47, 7.39, 21.18], [2.46, 7.39, 19.12], [9.28, 8.39, 19.12], [1.42, 9.38, 19.1], [2.48, 2.49, 29.33], [1.49, 4.41, 29.47], [4.43, 3.43, 29.46], [4.42, 3.46, 27.48], [1.51, 4.39, 27.48], [3.45, 5.41, 27.37], [2.47, 2.47, 25.3], [1.48, 4.44, 25.34], [4.45, 3.44, 25.34], [4.39, 3.44, 23.28], [1.5, 4.39, 23.27], [3.45, 5.42, 23.28], [2.46, 2.47, 21.28], [1.51, 4.45, 21.21], [4.43, 3.47, 21.22], [4.53, 3.47, 19.16], [1.57, 4.39, 19.13], [3.5, 5.41, 19.1], [6.42, 4.46, 29.33], [5.44, 6.39, 29.47], [8.37, 5.4, 29.46], [8.36, 5.43, 27.48], [5.45, 6.36, 27.48], [7.4, 7.38, 27.37], [6.41, 4.44, 25.3], [5.42, 6.41, 25.34], [8.39, 5.41, 25.34], [8.44, 5.47, 23.28], [5.39, 6.47, 23.27], [7.39, 7.4, 23.27], [6.4, 4.44, 21.27], [5.37, 6.39, 21.2], [8.4, 5.39, 21.22], [8.23, 5.4, 19.15], [5.51, 6.38, 19.12], [7.39, 7.39, 19.46], [8.39, 0.52, 29.33], [7.41, 2.44, 29.47], [0.48, 1.46, 29.46], [0.48, 1.49, 27.48], [7.42, 2.42, 27.48], [9.37, 3.44, 27.37], [8.38, 0.5, 25.3], [7.39, 2.47, 25.34], [0.5, 1.47, 25.34], [0.51, 1.51, 23.28], [7.41, 2.43, 23.29], [9.36, 3.46, 23.28], [8.38, 0.49, 21.26], [7.39, 2.46, 21.23], [0.5, 1.45, 21.22], [0.4, 1.46, 19.16], [7.4, 2.45, 19.17], [9.35, 3.47, 19.43], [4.45, 8.4, 29.33], [3.46, 0.47, 29.47], [6.4, 9.35, 29.46], [6.39, 9.37, 27.48], [3.48, 0.45, 27.48], [5.42, 1.47, 27.37], [4.44, 8.38, 25.3], [3.45, 0.5, 25.34], [6.42, 9.35, 25.34], [6.32, 9.34, 23.28], [3.48, 0.44, 23.27], [5.42, 1.48, 23.28], [4.43, 8.38, 21.24], [3.42, 0.48, 21.21], [6.38, 9.39, 21.22], [6.56, 9.39, 19.16], [3.37, 0.54, 19.13], [5.43, 1.46, 19.43]], "relaxed_positions_A": [[0.95, 9.84, 6.75], [3.97, 9.84, 6.75], [2.46, 2.45, 6.53], [9.85, 2.45, 7.87], [2.46, 1.25, 9.11], [2.46, 3.66, 9.1], [9.85, 9.84, 9.23], [9.85, 2.45, 10.34], [1.23, 0.0, 11.61], [3.7, 0.0, 11.61], [2.46, 2.46, 11.61], [9.84, 2.42, 12.88], [2.49, 1.28, 14.17], [2.43, 3.64, 14.17], [0.03, 9.84, 14.22], [0.07, 2.51, 15.27], [1.13, 9.64, 17.13], [3.6, 0.06, 16.24], [2.47, 2.46, 16.96], [9.61, 3.3, 17.57], [0.95, 4.91, 6.75], [3.97, 4.91, 6.75], [2.46, 7.37, 6.53], [9.85, 7.38, 7.87], [2.46, 6.18, 9.11], [2.46, 8.58, 9.1], [9.85, 4.91, 9.23], [9.85, 7.38, 10.34], [1.23, 4.93, 11.61], [3.7, 4.93, 11.61], [2.46, 7.39, 11.61], [0.0, 7.42, 12.88], [2.43, 6.12, 13.99], [2.5, 8.66, 13.99], [9.83, 4.93, 13.96], [9.81, 7.34, 15.36], [1.33, 4.87, 16.24], [3.8, 5.14, 17.13], [2.47, 7.39, 16.33], [0.33, 6.38, 17.76], [5.88, 9.84, 6.75], [8.9, 9.84, 6.75], [7.39, 2.45, 6.53], [4.92, 2.45, 7.87], [7.39, 1.25, 9.11], [7.39, 3.66, 9.1], [4.92, 9.84, 9.23], [4.93, 2.45, 10.34], [6.16, 0.0, 11.61], [8.62, 0.0, 11.61], [7.39, 2.46, 11.61], [4.94, 2.5, 12.88], [7.41, 1.19, 13.98], [7.37, 3.73, 13.98], [4.95, -0.02, 13.96], [4.87, 2.41, 15.27], [6.21, 9.8, 16.3], [8.74, 0.1, 16.82], [7.39, 2.46, 16.34], [5.17, 1.62, 17.57], [5.88, 4.91, 6.75], [8.9, 4.91, 6.75], [7.39, 7.37, 6.53], [4.92, 7.38, 7.87], [7.39, 6.18, 9.11], [7.39, 8.58, 9.1], [4.92, 4.91, 9.23], [4.93, 7.38, 10.34], [6.16, 4.93, 11.61], [8.62, 4.93, 11.61], [7.39, 7.39, 11.61], [4.92, 7.35, 12.88], [7.36, 6.2, 14.15], [7.42, 8.57, 14.15], [4.9, 4.94, 14.22], [4.99, 7.43, 15.37], [6.05, 4.83, 16.81], [8.58, 4.98, 16.3], [7.4, 7.39, 16.76], [4.61, 8.4, 17.76], [0.51, 6.44, 29.39], [9.38, 8.36, 29.53], [2.45, 7.38, 29.52], [2.45, 7.41, 27.54], [9.39, 8.33, 27.54], [1.48, 9.36, 27.43], [0.5, 6.42, 25.36], [9.36, 8.39, 25.4], [2.47, 7.38, 25.4], [2.46, 7.4, 23.33], [9.4, 8.34, 23.33], [1.49, 9.35, 23.33], [0.5, 6.41, 21.23], [9.4, 8.39, 21.27], [2.47, 7.38, 21.25], [2.47, 7.39, 19.17], [9.28, 8.38, 19.17], [1.41, 9.37, 19.21], [2.48, 2.49, 29.39], [1.49, 4.42, 29.53], [4.42, 3.44, 29.52], [4.42, 3.46, 27.54], [1.51, 4.39, 27.54], [3.45, 5.42, 27.43], [2.47, 2.47, 25.36], [1.47, 4.44, 25.4], [4.44, 3.44, 25.4], [4.43, 3.47, 23.35], [1.48, 4.44, 23.33], [3.45, 5.43, 23.32], [2.47, 2.47, 21.26], [1.5, 4.45, 21.29], [4.43, 3.47, 21.32], [4.49, 3.44, 19.23], [1.59, 4.38, 19.2], [3.53, 5.41, 19.21], [6.42, 4.47, 29.39], [5.43, 6.39, 29.53], [8.37, 5.41, 29.52], [8.36, 5.44, 27.54], [5.45, 6.36, 27.54], [7.39, 7.39, 27.43], [6.41, 4.45, 25.36], [5.42, 6.41, 25.4], [8.39, 5.41, 25.4], [8.39, 5.44, 23.34], [5.43, 6.4, 23.33], [7.4, 7.39, 23.32], [6.4, 4.44, 21.29], [5.38, 6.39, 21.27], [8.4, 5.4, 21.29], [8.25, 5.41, 19.21], [5.51, 6.39, 19.17], [7.4, 7.39, 19.55], [8.39, 0.52, 29.39], [7.41, 2.45, 29.53], [0.48, 1.46, 29.52], [0.48, 1.49, 27.54], [7.42, 2.42, 27.54], [9.37, 3.44, 27.43], [8.38, 0.5, 25.36], [7.39, 2.47, 25.4], [0.5, 1.47, 25.4], [0.48, 1.49, 23.35], [7.41, 2.45, 23.34], [9.37, 3.45, 23.32], [8.39, 0.49, 21.29], [7.39, 2.47, 21.31], [0.51, 1.44, 21.32], [0.44, 1.48, 19.23], [7.4, 2.46, 19.22], [9.34, 3.46, 19.52], [4.45, 8.41, 29.39], [3.46, 0.48, 29.53], [6.4, 9.35, 29.52], [6.39, 9.38, 27.54], [3.48, 0.45, 27.54], [5.42, 1.47, 27.43], [4.44, 8.39, 25.36], [3.45, 0.5, 25.4], [6.42, 9.35, 25.4], [6.38, 9.36, 23.34], [3.48, 0.46, 23.33], [5.42, 1.48, 23.32], [4.43, 8.38, 21.24], [3.43, 0.48, 21.29], [6.4, 9.37, 21.3], [6.54, 9.37, 19.22], [3.35, 0.54, 19.2], [5.45, 1.47, 19.52]], "largest_force_eV_per_A": 0.075}, "run_times": ["structure search with the learned potential PET-MAD and D3 (170 atoms): 535 s on 16 vCPUs (AMD EPYC).", "r²SCAN+rVV10 relaxation of a slab in our DFT code, 5 runs (80 to 170 atoms): 118 to 998 s each on 16 vCPUs (AMD EPYC, Intel Xeon).", "r²SCAN+rVV10 single point of a slab in our DFT code, 2 runs (170 atoms): 278 to 547 s each on 60 vCPUs (AMD EPYC, Intel Xeon).", "r²SCAN+rVV10 single point of a slab in our DFT code, 3 runs (80 to 90 atoms): 101 to 161 s each on 16 vCPUs (AMD EPYC, Intel Xeon)."]}